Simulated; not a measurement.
{"formula": "VO(PO4)", "space_group": "P2_1/c", "property": "refractive index and optical absorption", "method": {"name": "r²SCAN by independent particles, moved to HSE06's gap, without excitons, local fields, phonons or spin–orbit coupling", "program": "dft", "known_error": "In our tests on 54 crystals with direct gaps over 1.2 eV, it missed the refractive index measured below the gap by 3% on average, while Abbe numbers were about a quarter too high, and absorption near the edge was often only half the measured."}, "notes": ["The onsets share the error of HSE06's gap. In our tests on 25 oxides of early transition metals to which it gave 2 to 4 eV, HSE06 missed the measured gap, mostly an edge of absorption, by 0.4 eV on average, and was usually too wide.", "The remaining notes are on the crystal's structure and ground state.", "The gap in r²SCAN is typically 20 to 30% too narrow, by our tests."], "structure": {"cell": {"a": 7.239, "b": 6.943, "c": 7.652, "beta": 121.84}, "sites": [["V", "4e", 0.2496, 0.2305, 0.0457], ["P", "4e", 0.2487, 0.625, 0.2544], ["O", "4e", 0.0508, 0.757, 0.1556], ["O", "4e", 0.2538, -0.0048, 0.9249], ["O", "4e", 0.2497, 0.1549, 0.2393], ["O", "4e", 0.2432, 0.0063, 0.5885], ["O", "4e", 0.4504, 0.7536, 0.3483]], "relaxed_in": "r²SCAN", "starting_structure": "a calculated one from the Alexandria database"}, "values": {"refractive_index_at_long_wavelengths": 2.05, "electronic_permittivity": 4.21, "refractive_index_at_589_nm": 2.15, "refractive_index_at_589_nm_by_polarisation": {"nearly perpendicular to the bc plane": 2.11, "at 6° from c": 2.16, "along b": 2.17}, "birefringence_at_long_wavelengths": 0.073, "birefringence_at_589_nm": 0.066, "abbe_number": 14, "onset_of_direct_absorption_at_1_per_μm_eV": 3.43, "onset_above_band_gap_eV": 0.16, "onset_of_direct_absorption_at_10_per_μm_eV": 3.69, "direct_absorption_at_589_nm_per_μm": 0, "efficiency_of_an_ideal_solar_cell_0.5_μm_thick_by_direct_absorption_percent": 1.6}, "ground_state": {"method": "r²SCAN", "program": "dft", "energy_above_hull_meV_per_atom": 0, "magnetic_order": "none"}, "notes_on_the_results": {"notes": ["Every transition is moved up by 1.27 eV, which makes the least direct gap 3.32 eV, as in HSE06. The band gap in HSE06 is 3.27 eV, and without phonons nothing is absorbed between the two.", "The transition across r²SCAN's least direct gap, at Γ, is forbidden or nearly so: its Kane energy 2|p|²/m is under 0.01 eV. The first transition at that point whose mean Kane energy is 1 eV or more lies 2.50 eV higher.", "The polarisations' onsets lie close together: their spread, from where one reaches 1 per μm to where all do, is 0.07 eV.", "Up to 10 eV, the mean ε₂, smoothed by 0.1 eV, has 5 peaks, of which the lowest in energy and the most prominent are 4.6 at 4.0 eV, 4.0 at 5.3 eV, 4.6 at 6.4 eV and 3.3 at 8.8 eV."]}, "run_times": {"this_property": ["HSE06 single point with band energies (28 atoms, 36 k-points, bands at 6 k-points): 64 s on 16 vCPUs (Intel Xeon).", "r²SCAN single point with independent-particle optics (28 atoms, 56 k-points, 191 bands, k·p interpolation between the k-points): 66 s on 4 vCPUs (AMD EPYC).", "r²SCAN single point with independent-particle optics (28 atoms, 56 k-points, 1 k-point for the optics, 58 empty bands): 16 s on 16 vCPUs (Intel Xeon).", "Together these used 26 vCPU-minutes."]}}